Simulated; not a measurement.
{"formula": "YCuF5", "space_group": "C2/c", "property": "lattice thermal conductivity", "of": {"temperature_K": 300}, "method": {"name": "the phonons' Boltzmann equation with three-phonon, four-phonon and isotope scattering but none by spins, and wave-like tunnelling between branches, on forces from r²SCAN", "program": "The DFT code, phono3py 4.13 and FourPhonon 1.3, with our own scripts for the force constants", "known_error": "In our test of r²SCAN near 300 K on 7 crystals with such strongly damped phonons, it was typically a factor of 1.4 from the measured value, and mostly too low. None of those was a metal or a magnet, or held hydrogen."}, "notes": ["The crystal is taken as perfectly ordered, and any mixing of its elements on one kind of site, as in a solid solution, would usually lower the conductivity, and greatly if their masses differ widely.", "The conductivity is a mean over directions, for the perfect lattice as it is at 0 K, whether or not that survives to this temperature.", "The force constants were fitted to the forces in 100 randomly displaced supercells, with Born charges found by perturbation theory with PBEsol+U, on the crystal as relaxed in that, with a U of 7 eV on Cu.", "The forces are those of the antiferromagnetic state that was calculated, at 0 K. Heat that the spins carry is left out, and so is their scattering of phonons. That scattering would lower the lattice's part, above all where the spins are disordered. In our test at 300 K, MnF₂, MnO and MnTe, and NiO and Fe₂O₃ with a U, came out at 0.7 to 1.4 times their measured conductivities, but Cr₂O₃ at 3.4 times.", "The strongest bonds set the cubic forces' share, which says little of a loosely held atom.", "The carriers' medians are weighted by the heat that each mode carries, and that of the free path needn't be the product of the other two. These medians follow whichever modes still carry the heat, so more scattering can raise them.", "The carriers' speed along a direction is only its part that way, and the figures that name no direction are of the mean.", "Branches are counted from the lowest at each wavevector.", "The phonons' mesh has 490 wavevectors, and a listed mode's share of the heat is that of all its equivalent wavevectors together. The modes nearest Γ also stand for the longer waves that the mesh misses, so their shares, and those of the lowest frequencies, depend on the mesh. The four-phonon rates are sampled at random, so the lifetime and share of a mode that is scattered mostly that way can be far off.", "Tunnelling between branches is in the conductivity, and is left out of the shares of the heat and of the medians.", "An element's sites are numbered in the order in which the structure lists them.", "The heat capacity and the diffusivity too are the vibrations' alone.", "Wavevectors q are in the reciprocal axes of the conventional cell.", "The remaining notes are on the crystal's structure and ground state.", "r²SCAN can choose the wrong magnetic order, or give one to a crystal that really has none."], "caution": "Some of these results are doubtful; see the notes after them.", "values": {"conductivity_W_per_m_K": 2.8, "conductivity_by_axis_W_per_m_K": {"a": 3.6, "b": 1.7, "c": 3.0}, "principal_conductivities_W_per_m_K": [1.7, 3.0, 3.7], "isotopically_pure_conductivity_W_per_m_K": 2.8, "conductivity_in_100_nm_grains_W_per_m_K": 2.5, "conductivity_by_axis_within_one_100_nm_grain_W_per_m_K": {"a": 3.3, "b": 1.5, "c": 2.7}, "frequency_below_which_heat_is_carried_in_100_nm_grains_cm-1": {"50%": 76, "90%": 311}, "percent_of_heat_by_the_lowest_three_branches_in_100_nm_grains": 42, "lattice_thermal_diffusivity_mm2_per_s": 1.1, "isochoric_heat_capacity_MJ_per_m3_K": 2.47, "heat_carriers": {"median_free_path_nm": 4.4, "median_speed_km_per_s": 2.7, "median_lifetime_ps": 1.6, "percent_of_heat_capacity_that_carries_half_the_heat": 2.4}, "heat_carriers_along_the_best_direction": {"median_speed_km_per_s": 3.1, "median_lifetime_ps": 1.2, "percent_of_heat_capacity_that_carries_half_the_heat": 1.2}, "heat_carriers_along_the_worst_direction": {"median_speed_km_per_s": 1.8, "median_lifetime_ps": 2.1, "percent_of_heat_capacity_that_carries_half_the_heat": 0.84}, "frequency_below_which_heat_is_carried_cm-1": {"50%": 67, "90%": 291}, "percent_of_heat_by_frequency_cm-1": {"0 to 50": 33, "50 to 100": 33, "100 to 150": 11, "150 to 200": 5, "200 to 250": 4, "250 to 300": 4, "300 to 350": 3, "350 to 400": 3, "over 400": 4}, "percent_of_heat_by_branch": {"1": 21, "2": 11, "3": 14, "4": 11, "5": 4, "6": 4, "7 to 42": 34}, "modes_that_carry_the_most_heat": [{"branch": 3, "at": "q = (0, 0, 1/7)", "equivalent_wavevectors": 2, "frequency_cm-1": 28, "speed_km_per_s": 6.7, "lifetime_ps": 8.4, "percent_of_heat": 2.7}, {"branch": 2, "at": "q = (0, 1/7, 1/7)", "equivalent_wavevectors": 4, "frequency_cm-1": 31, "speed_km_per_s": 6.3, "lifetime_ps": 4.7, "percent_of_heat": 2.3}, {"branch": 1, "at": "q = (0, 0, 1/7)", "equivalent_wavevectors": 2, "frequency_cm-1": 20, "speed_km_per_s": 2.9, "lifetime_ps": 35, "percent_of_heat": 2.1}, {"branch": 4, "at": "q = (0, 0, 1/7)", "equivalent_wavevectors": 2, "frequency_cm-1": 42, "speed_km_per_s": 5.7, "lifetime_ps": 8.1, "percent_of_heat": 1.9}, {"branch": 1, "at": "q = (0, 2/7, 1/7)", "equivalent_wavevectors": 4, "frequency_cm-1": 37, "speed_km_per_s": 5.4, "lifetime_ps": 5.8, "percent_of_heat": 1.7}, {"branch": 2, "at": "q = (0, 1/7, 0)", "equivalent_wavevectors": 2, "frequency_cm-1": 19, "speed_km_per_s": 2.7, "lifetime_ps": 28, "percent_of_heat": 1.4}, {"branch": 1, "at": "q = (0, 1/7, 0)", "equivalent_wavevectors": 2, "frequency_cm-1": 13, "speed_km_per_s": 1.8, "lifetime_ps": 50, "percent_of_heat": 1.2}, {"branch": 4, "at": "q = (0, 1/7, 0)", "equivalent_wavevectors": 2, "frequency_cm-1": 34, "speed_km_per_s": 4.9, "lifetime_ps": 7.2, "percent_of_heat": 1.2}], "heat_capacity_weighted_anharmonic_linewidth_percent_of_frequency": 5.7, "cubic_forces_at_classical_thermal_displacements_percent_of_harmonic": 20, "four_phonon_percent_of_heat_carrying_phonons_scattering": 24, "tunnelling_percent_of_conductivity": 25}, "structure": {"cell": {"a": 8.7, "b": 7.006, "c": 7.213, "beta": 113.21}, "sites": [["Y", "4e", 0, 0.4404, 0.25], ["Cu", "4a", 0, 0, 0], ["F", "4e", 0, 0.1115, 0.25], ["F", "8f", 0.0156, 0.3244, 0.9635], ["F", "8f", 0.2305, 0.0389, 0.6238]], "relaxed_in": "r²SCAN", "starting_structure": "a calculated one from the Alexandria database"}, "ground_state": {"method": "r²SCAN", "program": "dft", "energy_above_hull_meV_per_atom": 61, "magnetic_order": "antiferromagnetic"}, "notes_on_the_results": {"notes": ["The direction of the lowest principal value lies along b.", "The conductivity would be 35% higher without four-phonon scattering, and 2% lower in the relaxation-time approximation.", "Our own correction for the longest sound waves, which phono3py's mesh samples poorly, gives 7% of the conductivity.", "The grains' walls are taken to scatter every phonon. The conductivity in grains includes 0.70 W/(m K) of tunnelling, which was calculated again with the walls' scattering added to the modes' widths. The values by axis within one grain include tunnelling.", "Tunnelling isn't calculated again for the mean values without four-phonon scattering and with one isotope of each element, but is held at 0.70 W/(m K).", "By the fitted force constants, the lowest optical mode at Γ is 22 cm⁻¹, with 99% of its kinetic energy on F (53% on F3 and 45% on F2); and the lowest mode of the waves that double the cell, at q = (1/2, 1/2, 0), is 32 cm⁻¹, with 99% of its kinetic energy on F (55% on F3 and 27% on F1). Under 40 cm⁻¹ the fit can be off by tens of cm⁻¹, and can hide a weak instability. A mode can be low because its atoms are heavy, so these shares needn't show which atom is held most loosely.", "At 300 K its phonons are strongly damped. Heat then also shifts their frequencies, which is left out, and can change the value by a third or more.", "In its harmonic spectrum, by frozen waves, a mode at Γ or on the zone's boundary is too soft, beside the calculation's noise, to be sure of its frequency or that it's real.", "The remaining notes are on the crystal's structure and ground state.", "Without a U, the gap in r²SCAN of a compound with moments on an open d shell can be several times too narrow."]}, "run_times": {"this_property": ["Drawing of randomly displaced supercells: 3 s on 4 vCPUs (AMD EPYC).", "r²SCAN single point, 104 runs (spin-polarised): from 11 s (42 atoms, 12 k-points) to 53 s (70 atoms, 18 k-points) on 16 vCPUs (AMD EPYC), summing to 42 min.", "PBEsol+U single point, 4 runs (14 atoms, spin-polarised): from 9 s (32 k-points, light settings) to 15 s (48 k-points) on 4 vCPUs (AMD EPYC), summing to 47 s.", "PBEsol+U single point (14 atoms, 243 k-points, spin-polarised): 20 s on 16 vCPUs (AMD EPYC).", "PBEsol+U search for the lowest filling of the orbitals, 2 runs (14 atoms, spin-polarised, light settings): 7 s (16 k-points) and 16 s (12 k-points) on 4 vCPUs (AMD EPYC).", "PBEsol+U relaxation (14 atoms, 48 k-points, spin-polarised, 6 steps): 14 s on 16 vCPUs (AMD EPYC).", "PBEsol+U single point with band energies, 2 runs (14 atoms, 243 k-points, spin-polarised): 24 s (bands at 78 k-points) and 28 s (bands at 191 k-points) on 16 vCPUs (AMD EPYC).", "PBEsol+U DFPT permittivity and Born charges with their ground state (14 atoms, 48 k-points, further k-points of its own for the field's response, spin-polarised): 42 s on 16 vCPUs (AMD EPYC).", "phono3py and FourPhonon, phonon Boltzmann transport with three-phonon scattering and randomly sampled four-phonon processes, after a fit of force constants to given forces (14 atoms, 490 three-phonon q-points): 5.4 min on 16 vCPUs (AMD EPYC).", "Together these used 13 vCPU-hours."]}}